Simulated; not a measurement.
{"formula": "BaNi2P2", "space_group": "I4/mmm", "property": "surface energy and work function", "of": {"face": "(1 0 1)", "termination": "half a plane of Ba, with Ni at 0.93 Å beneath it as cut"}, "method": {"name": "r²SCAN on a slab", "program": "dft", "known_error": "In our r²SCAN tests, work functions were 0.2 eV too low on average and up to 0.7 (37 faces of 16 crystals), and five elements' mean surface energies within 21% of measurement; compounds' are untested."}, "notes": ["Those differ slightly, which adds to the error of any difference between the runs, and can by itself fail a check.", "The slab has no spin, so any moment that Ni would take up at the face is left out.", "The surface stress is rough: in our test on one face of a metal, it went from 0.8 to 1.9 N/m with the mesh and the thickness.", "The cut leaves half of one plane on each side, and a face that ends in a whole plane can have very different values.", "The cut breaks 16.2 Ba–P (3.37 Å), 8.1 Ni–Ni (2.76 Å) and 8.1 Ni–P (2.23 Å) bonds per nm², for the two new faces together.", "The slab is bare and stoichiometric. A learned potential (PET-OMat) chose its cut and starting positions, from which r²SCAN relaxed it. A reconstruction may have been missed, and no other thickness was tried."], "structure": {"cell": {"a": 3.906, "c": 12.024}, "sites": [["Ba", "2a", 0, 0, 0], ["Ni", "4d", 0, 0.5, 0.25], ["P", "4e", 0, 0, 0.3398]], "relaxed_in": "r²SCAN", "starting_structure": "a calculated one from the Materials Project", "slab": {"atoms": 40, "thickness_A": 14.9, "surface_cell": {"a": 6.62, "b": 7.81, "gamma": 72.8}}}, "values": {"surface_energy_J_per_m2": 0.85, "work_function_eV": 2.46, "tensile_surface_stress_averaged_over_directions_N_per_m": 0.6, "outer_atoms_move_out_from_slab_middle_A": {"Ba": -0.21}}, "ground_state": {"method": "r²SCAN", "program": "dft", "energy_above_hull_meV_per_atom": 0, "magnetic_order": "none"}, "notes_on_the_results": {"notes": ["Another cut of this face gives 0.85 J/m²."]}, "run_times": {"this_property": ["The learned potential PET-OMat, first guess at the structure, which DFT may not use (5 atoms): 8 s on 4 vCPUs (Intel Xeon).", "The learned potential PET-OMat, screening and relaxations of candidate slabs, 3 runs (at most 112 atoms): from 27 s (1 face) to 2.0 min (12 faces) on 16 vCPUs, summing to 3.1 min.", "r²SCAN relaxation in a fixed cell, 3 runs (cell with vacuum): from 35 s (20 atoms, 60 k-points, 4 steps) to 91 s (40 atoms, 30 k-points, 7 steps) on 16 vCPUs (AMD EPYC), summing to 3.2 min.", "r²SCAN single point, 4 runs: from 34 s (10 atoms, 1,134 k-points) to 92 s (40 atoms, 63 k-points, cell with vacuum) on 16 vCPUs (AMD EPYC), summing to 3.8 min.", "r²SCAN single point (5 atoms, 3,528 k-points): 61 s on 4 vCPUs (AMD EPYC).", "r²SCAN single point, 2 runs: 63 s (5 atoms, 2,352 k-points) and 72 s (10 atoms, 1,100 k-points) on 4 vCPUs (Intel Xeon).", "r²SCAN relaxation in a fixed cell (30 atoms, 49 k-points, cell with vacuum, 4 steps): 40 s on 16 vCPUs (AMD EPYC).", "r²SCAN single point (30 atoms, 100 k-points, cell with vacuum): 8.2 min on 4 vCPUs (Intel Xeon Platinum 8488C).", "Together these used 3.6 vCPU-hours.", "These runs were for 4 cuts of its faces together."]}}